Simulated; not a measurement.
{"formula": "RbFe(SeO3)(SeO4)", "space_group": "R-3m", "property": "electronic permittivity and Born charges", "method": {"name": "HSE06 perturbation theory, with the ions held, on the structure from r²SCAN+U (U = 2.5 eV on Fe), in its magnetic order and averaged over that order's domains", "program": "dft", "known_error": "In our tests of HSE06 on 15 magnetic insulators, beside four in which it gave no value or didn't finish, the electronic permittivity was typically 6% from the measured one, and no crystal's mean error was much over 10%, except in two compounds of Eu, whose values were 20 and 51% too high."}, "notes": ["The indices and the reflectance, at normal incidence, hold well below the gap and above the vibrations, and the polarisability is by Clausius and Mossotti's relation. A single permittivity is a mean over directions, and the single index and the reflectance follow from the mean electronic permittivity. The principal indices are listed lowest first, and the birefringence is their spread.", "Tensors have x along a and y in the plane of a and b, and a Born tensor is that of the atom at its site's listed position, with a row for each direction of the field. An element's sites are numbered in the structure's order.", "The remaining notes are on the crystal's structure and ground state.", "In our tests on oxides, the gap in r²SCAN with a U missed measured ones by 0.5 eV on average, and was about as often too wide as too narrow.", "r²SCAN+U can choose the wrong magnetic order, or give one to a crystal that really has none."], "caution": "Some of these results are doubtful; see the notes after them.", "structure": {"cell": {"a": 5.447, "c": 40.867}, "sites": [["Rb", "3a", 0, 0, 0], ["Rb", "3b", 0, 0, 0.5], ["Fe", "6c", 0, 0, 0.0981], ["Se", "6c", 0, 0, 0.2289], ["Se", "6c", 0, 0, 0.385], ["O", "6c", 0, 0, 0.3455], ["O", "18h", 0.1594, 0.8406, 0.791], ["O", "18h", 0.1646, 0.8354, 0.6012]], "relaxed_in": "r²SCAN+U (U = 2.5 eV on Fe)", "starting_structure": "a measured one from the Crystallography Open Database"}, "values": {"electronic_permittivity": 3.1, "refractive_index": 1.76, "principal_refractive_indices": [1.6, 1.834, 1.834], "birefringence": 0.234, "reflectance_below_the_gap": 0.076, "electronic_polarisability_Å3_per_formula_unit": 17.2, "electronic_permittivity_tensor": [[3.36, 0, 0], [0, 3.36, 0], [0, 0, 2.56]], "born_charges_e": [{"site": "Rb1", "mean": 1.25, "tensor": [[1.21, 0, 0], [0, 1.21, 0], [0, 0, 1.32]]}, {"site": "Rb2", "mean": 1.31, "tensor": [[1.22, 0, 0], [0, 1.22, 0], [0, 0, 1.49]]}, {"site": "Fe", "mean": 4.17, "tensor": [[4.91, 0, 0], [0, 4.91, 0], [0, 0, 2.68]]}, {"site": "Se1", "mean": 2.99, "tensor": [[3.87, 0, 0], [0, 3.87, 0], [0, 0, 1.25]]}, {"site": "Se2", "mean": 3.78, "tensor": [[4.09, 0, 0], [0, 4.09, 0], [0, 0, 3.16]]}, {"site": "O1", "mean": -1.25, "tensor": [[-1.07, 0, 0], [0, -1.07, 0], [0, 0, -1.61]]}, {"site": "O2", "mean": -1.85, "tensor": [[-2.9, 1.09, -0.3], [1.09, -1.65, 0.17], [0.17, -0.1, -1.01]]}, {"site": "O3", "mean": -1.8, "tensor": [[-2.51, 0.78, 0.88], [0.78, -1.62, -0.51], [0.55, -0.32, -1.29]]}]}, "ground_state": {"method": "r²SCAN+U", "program": "dft", "energy_above_hull_meV_per_atom": 0, "magnetic_order": "antiferromagnetic"}, "notes_on_the_results": {"notes": ["The structure's stability wasn't tested in HSE06. In r²SCAN+U a vibration at Γ is imaginary, at 81i cm⁻¹.", "The remaining notes are on the crystal's structure and ground state.", "A non-collinear magnetic order, of which none was calculated, is likely to be lower."]}, "run_times": {"this_property": ["HSE06 single point (44 atoms, 10 k-points, spin-polarised): 82 s on 16 vCPUs (AMD EPYC).", "HSE06 DFPT permittivity and Born charges with their ground state (44 atoms, 10 k-points, further k-points of its own for the field's response, spin-polarised): 15 min on 32 vCPUs (AMD EPYC).", "Together these used 8.5 vCPU-hours."]}}